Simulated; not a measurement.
{"formula": "Mg2ScSe3", "space_group": "C2/m", "property": "relaxed structure and formation energy", "method": {"name": "r²SCAN", "program": "dft", "known_error": "On compounds other than oxides and halides in our tests, it missed measured formation enthalpies by 0.06 eV per atom and volumes by 1.6% on average. Its competing phases and elements may have used any of our builds. Put on one zero, their energies agreed within 0.13 meV per atom in nine of ten, but about one magnetic run in fifty ended in another state."}, "notes": ["A learned potential took the relaxation's first steps, and DFT finished it. No distortion of lower symmetry was looked for, except any that an order of spins or orbitals brings, so the crystal may be unstable against one.", "The hull is built from a list of measured and predicted phases of these elements, in the same method. Most of those were relaxed by a learned potential and then loosely by DFT, which in a few left the potential's cell as it was.", "In our tests the cohesive energies of 22 transition metals missed by 0.4 eV per atom on average, and a compound carries its elements' errors in proportion.", "The states at the Fermi level are averaged over about 0.1 eV.", "A label such as Mg1 counts that element's sites, in the structure's order.", "Our list of phases has no other structure of this formula, so none was compared.", "r²SCAN can give a metal moments that are too large, or that the real one lacks, and can choose the wrong order."], "values": {"formation_energy_eV_per_atom": -1.502, "energy_above_hull_meV_per_atom": 93, "cohesive_energy_eV_per_atom": 4.01, "band_gap_eV": 0.0, "states_at_fermi_level_per_eV_per_atom": 0.16, "unenhanced_sommerfeld_coefficient_mJ_per_K2_per_mol_of_atoms": 0.37, "density_g_per_cm3": 4.38, "volume_Å3_per_atom": 20.86, "magnetic_order": "antiferromagnetic", "kind_of_order_is_decided_in_this_method": true, "net_moment_μB_per_formula_unit": 0.0, "dimensions_of_bonding": 3, "is_polar": false, "nearest_neighbours_Å": {"Mg–Se": 2.72, "Sc–Se": 2.74}, "neighbours": {"Mg1": "6 Se (2 at 2.74, 3 at 2.75 and 1 at 2.78 Å) and 1 Sc at 3.18 Å [MgSe₆ octahedron]", "Mg2": "6 Se at 2.72 to 2.76 Å [MgSe₆ octahedron]", "Sc1": "6 Se (4 at 2.76 and 2 at 2.80 Å) and 2 Mg at 3.18 Å [ScSe₆ octahedron]", "Sc2": "6 Se (2 at 2.74 and 4 at 2.76 Å) [ScSe₆ octahedron]", "Se1": "4 Mg (1 at 2.72 and 3 at 2.75 Å) and 2 Sc at 2.76 Å", "Se2": "5 Mg (4 at 2.74 and 1 at 2.78 Å) and 1 Sc at 2.80 Å", "Se3": "3 Sc (1 at 2.74 and 2 at 2.76 Å) and 3 Mg (2 at 2.75 and 1 at 2.76 Å)"}, "shortest_distances_of_other_pairs_Å": {"Mg–Mg": 3.21, "Sc–Sc": 3.85}, "lowest_mixture_of_other_formulas": [{"formula": "MgSe", "space_group": "P6_3mc", "share_of_atoms": 0.6, "formation_energy_eV_per_atom": -1.473, "structure_is_from": "the Materials Project"}, {"formula": "Sc5Se6", "space_group": "C2/m", "share_of_atoms": 0.367, "formation_energy_eV_per_atom": -1.941, "structure_is_from": "Alexandria"}, {"formula": "Mg", "share_of_atoms": 0.033}], "energy_above_that_mixture_meV_per_atom": 93}, "structure": {"cell": {"a": 14.495, "b": 3.848, "c": 9.316, "beta": 105.46}, "sites": [["Mg", "4i", 0.1655, 0, 0.8337], ["Mg", "4i", 0.3321, 0, 0.665], ["Sc", "2a", 0, 0, 0], ["Sc", "2d", 0, 0.5, 0.5], ["Se", "4i", 0.1408, 0, 0.5303], ["Se", "4i", 0.1966, 0, 0.1414], ["Se", "4i", 0.4742, 0, 0.198]], "relaxed_in": "r²SCAN", "before_relaxation": {"source": "a calculated one from the Alexandria database", "space_group": "C2/m", "cell": {"a": 14.58, "b": 3.85, "c": 9.387, "beta": 105.39}, "sites": [["Mg", "4i", 0.1661, 0, 0.8326], ["Mg", "4i", 0.3328, 0, 0.6664], ["Sc", "2a", 0, 0, 0], ["Sc", "2d", 0, 0.5, 0.5], ["Se", "4i", 0.1404, 0, 0.5306], ["Se", "4i", 0.1952, 0, 0.1401], ["Se", "4i", 0.4736, 0, 0.1976]]}}, "notes_on_the_results": {"notes": ["Through its 6 Se, each Mg shares faces with 1 Mg and 1 Sc, edges with 4 Mg and 2 Sc, and corners with 8 Mg (Mg–Se–Mg 132 to 133°) and 4 Sc. Through its 6 Se, each Sc shares faces with 2 Mg, edges with 4 Mg and 2 Sc, and corners with 8 Mg and 4 Sc (Sc–Se–Sc 133°).", "The formation energy is relative to hcp Mg, hcp Sc (ferromagnetic in r²SCAN, unlike the real metal; the moments lower that metal by about 40 meV per Sc atom) and trigonal Se.", "The MgSe in the mixture lies 11 meV per atom below a measured form, which is in space group Fm-3m (COD 9008673).", "In its magnetic order, a distortion shifts atoms by up to 0.03 Å, which is averaged out in the structure that is given. Before that averaging, Sc1 has 6 Se at 2.74 to 2.80 Å.", "It has no gap, as the valence and conduction bands overlap, by at least 0.32 eV."]}, "run_times": {"relaxation_and_ground_state": ["The learned potential PET-MAD, first guess at the structure, which DFT may not use (12 atoms): 17 s on 4 vCPUs (Intel Xeon).", "r²SCAN single point, 2 runs (12 atoms): 19 s (36 k-points, spin-polarised) and 30 s (144 k-points, light settings) on 4 vCPUs.", "r²SCAN single point, 16 runs (spin-polarised): from 10 s (12 atoms, 162 k-points, light settings) to 3.2 min (48 atoms, 120 k-points) on 16 vCPUs, summing to 12 min.", "r²SCAN relaxation, 3 runs (spin-polarised): from 21 s (12 atoms, 144 k-points, 5 steps) to 2.2 min (48 atoms, 48 k-points, 4 steps) on 16 vCPUs (AMD EPYC), summing to 4.3 min.", "r²SCAN single point with band energies, 3 runs (48 atoms, 120 k-points, spin-polarised): from 3.3 min (bands at 45 k-points) to 8.1 min (bands at 179 k-points) on 16 vCPUs (AMD EPYC), summing to 16 min.", "Together these used 8.6 vCPU-hours."]}}